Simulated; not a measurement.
{"formula": "Cu3N", "space_group": "Pm-3m", "property": "point defect", "of": {"defect": "interstitial Cu"}, "method": {"name": "DD-RSH-CAM supercell at one k-point, with the atoms held where r²SCAN left them after a search in PBEsol, and corrected for its size", "program": "VASP 6.6.1, with our DFT code for the band gap and the permittivities, and pydefect 0.10.1 for the correction", "known_error": "This sort of defect wasn't checked systematically, but donors' levels deeper than 0.1 eV were 0.4 eV from measured ones on average, and anion vacancies' 0.2 eV."}, "notes": ["Charges from +3 to −1 were calculated, in a supercell of 64 atoms whose images lie 10.7 Å apart. There, at one mean-value k-point, away from Γ, VASP relaxed six defect structures with PBEsol, and then, with r²SCAN, the best at each charge that the defect held. A relaxation stops, often at its first step in the second functional, once it is predicted to gain under 4 meV more in the first or 8 meV in the second, and that gain is counted. One that runs out of steps may have up to 50 meV left. The size correction (after Kumagai and Oba) uses a static permittivity of 12.9.", "Where Cu has a partly filled d or f shell, its levels are less sure, since its structures and spins are r²SCAN's, and a hybrid too can misplace such a shell.", "Only the nearest neighbours are listed, so longer bonds may be left out.", "A shallow level's depth isn't the hybrid's own, since the model takes its mass and permittivity from the study in r²SCAN."], "caution": "The crystal's structure or ground state is in some doubt; see the notes after the results.", "structure": {"cell": {"a": 3.788}, "sites": [["Cu", "3c", 0, 0.5, 0.5], ["N", "1b", 0.5, 0.5, 0.5]], "relaxed_in": "r²SCAN", "starting_structure": "a measured one from the Crystallography Open Database"}, "values": {"host_band_gap_eV": 1.28, "stable_charges": [1, 0], "transition_levels": [{"charges": "+1/0", "above_valence_band_eV": 1.26, "below_conduction_band_eV": 0.02, "kind": "shallow donor"}]}, "ground_state": {"method": "r²SCAN", "program": "our DFT code", "energy_above_hull_meV_per_atom": 242, "magnetic_order": "none"}, "notes_on_the_results": {"notes": ["VASP then ran DD-RSH-CAM on three of the defect's structures and on the perfect cell, with the atoms held. Those are the states that were stable in r²SCAN or might become so, and the hybrid hasn't tested any other charge. The valence-band top is the perfect cell's highest level, moved by r²SCAN's step from its k-point to the true top, and the gap of 1.3 eV is DD-RSH-CAM's by our DFT code. DD-RSH-CAM's share of exact exchange falls from 100% at short range to 8% at long range, which is the inverse of the crystal's electronic permittivity, and is half way between at 0.4 Å. In our tests DD-RSH-CAM gives Cu₂O its measured gap, but makes those of CuCl, CuBr and CuI 0.5 to 0.8 eV too wide.", "As the Fermi level rises through the gap, the defect's charge goes from +1 to 0. (+1/0) is shallow: no deeper state of its electron was found, and a hydrogen-like model with a calculated band mass of 0.22 free-electron masses binds it by roughly 0.018 eV. No negative state was found to be stable in the gap (though the crossing (+1/−1) lies only 0.21 eV inside the conduction band).", "Counting from the valence-band top, the study from r²SCAN's energies, in HSE06's gap of 0.9 eV, has (+1/0) shallow, about 0.018 eV from the conduction-band bottom by a hydrogen-like model.", "At a charge of +1, it has 12 Cu at 2.63 Å.", "The remaining notes are on the crystal's structure and ground state.", "Learned potentials relaxed some other structures of this formula and put them higher, and DFT didn't calculate them, so one may still be lower.", "In r²SCAN, a gap as narrow as this crystal's is often half the real one, or less."]}, "run_times": {"this_property": ["Our DFT code, r²SCAN DFPT permittivity and Born charges with their ground state (4 atoms, 500 k-points, 5,324-point k-mesh for the density and further k-points of its own for the field's response): 42 s on 4 vCPUs (AMD EPYC).", "Our DFT code, RPA@r²SCAN dielectric matrix at one q-point with its ground state (4 atoms, 2×2×2 k-mesh, 488 empty bands, 150 eV screening cutoff): 3 s on 4 vCPUs (AMD EPYC).", "Our DFT code, DD-RSH-CAM single point (4 atoms, 256 k-points): 7 s on 16 vCPUs (Intel Xeon).", "Our DFT code, DD-RSH-CAM's screened stand-in single point with band energies (4 atoms, 256 k-points, bands at 1 k-point): 10 s on 16 vCPUs (AMD EPYC).", "Our DFT code, r²SCAN single point (4 atoms, 256 k-points): 4 s on 4 vCPUs (AMD EPYC).", "Our DFT code, HSE06 single point with band energies (4 atoms, 256 k-points, bands at 1 k-point): 12 s on 16 vCPUs (AMD EPYC).", "Our DFT code, HSE06 single point (4 atoms, 256 k-points): 6 s on 16 vCPUs (AMD EPYC).", "Our DFT code, r²SCAN single point with band energies (4 atoms, 500 k-points, bands at 4 k-points): 5 s on 4 vCPUs (AMD EPYC).", "Our DFT code, r²SCAN DFPT Γ-point phonons, permittivity and Born charges with their ground state (4 atoms, 500 k-points, 5,324-point k-mesh for the density and further k-points of its own for the field's response): 89 s on 4 vCPUs (Intel Xeon).", "pydefect, finite-size charge corrections, 9 runs: 2 to 3 s each on 4 vCPUs (AMD EPYC), summing to 24 s.", "Its runs, timed or not, include those on the perfect crystal, and the semilocal search for the defect's structures."]}}